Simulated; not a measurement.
{"compound": "Ru(C10H18N2P)(C5Me5)", "formula": "C20H33N2PRu", "g_per_mol": 433.5, "ligands_with_charges_guessed_from_their_bond_lengths": {"C10H18N2P": "CC(C)(C)c1n[n-]c(C(C)(C)C)p1, bound by 2 C and 2 N and 1 P", "C5Me5": "Cc1c(C)c(C)[c-](C)c1C, bound by 5 C"}, "crystal": "The start is a measured structure (at 293 K, Zheng et al., 2006, doi:10.1021/om060041p; COD 4075095). As it's used here, it's in C2/c and is made of molecules, with 4 C20H33N2PRu in a primitive cell.", "method": "Plane-wave PAW DFT in VASP 6.6.1, at 520 eV, without spin–orbit coupling. rev-vdW-DF2 relaxed the crystal, with its cell and in its starting symmetry unless a mode at Γ proved clearly unstable, and the free molecule. r²SCAN-D4, r²SCAN+rVV10 and, in all but the dearest crystals, PBE0-D4 are single points on those structures. The compound is taken to stay this crystal and to evaporate whole: melting, other crystal forms, the loss of a ligand and decomposition weren't calculated, so a value doesn't show that it can be sublimed. Each molecule is in a cube that keeps it over 9 Å from its images, with a dipole correction. The crystal's k-mesh is 2×2×1 for its energies, in a primitive cell of 8.6×10.4×25.8 Å, and repeats over at least 10.5 Å for its relaxation. PBE0's exact exchange is cut off at 7 Å in both phases. No larger or smaller molecule was tried in the vapour. Its vibrations weren't calculated, so it has no vapour pressure, and the crystal's stability is untested.", "known_errors": ["In a check against measurements, rev-vdW-DF2 met our marks for enthalpies and temperatures, but missed our mark for changes between like compounds. They're mostly halides, carbonyls, cyclopentadienyls and β-diketonates, with no amide or alkoxide. Some vibrations, single points and gases' shapes were redone after its first scores.", "On 69 measured crystals the enthalpy's mean error was 13% in rev-vdW-DF2, 13% in r²SCAN-D4, 19% in r²SCAN+rVV10 and 11% in PBE0-D4, with biases of +8%, +3%, +17% and +3%. Part of that is the measurements', as two of one compound differ by 13% on average, in the 39 that have several. In rev-vdW-DF2 the change between 92 like pairs was off by 14 kJ/mol (81% of its mean size), with the right sign in 40 of the 53 changes of 10 kJ/mol or more.", "On 29, the kelvins at which a measured pressure is reached were off by 8%, 12%, 8% and 12%, in that order of methods, and the pressures by a mean 1.0, 1.6, 1.0 and 1.7 powers of ten. For the 16 metal-organics, hypothetical packings included, log10 of the calculated pressure over the measured one averaged +1.2, +1.9, +0.1 and +2.4, and 9 M(acac)3's entropies of sublimation were 12 to 20% too high, which r²SCAN+rVV10's high enthalpies offset.", "Hypothetical packings were off by 24% in 25 enthalpies and 15% in 6 temperatures, in rev-vdW-DF2. The worst temperature, ZrBr4's, was off by -44%.", "A second DFT program, our DFT code, repeated 44 early crystals' static energies on the same structures. It differed by a mean 1.5% in r²SCAN+rVV10, but was always lower in rev-vdW-DF2: by 4 to 7% for compounds with carbon, and by up to 18% for halides.", "In small crystals, 680 eV (six tested) or finer grids (five) moved the static energies by 0.6% at most. Another 3 Å on the least vacuum and the mesh's least repeat (eleven) moved them by up to 0.3%, or 2% in SbI3. A larger cell for the vibrations moved six crystals' entropies by up to 1.6%, and their lowest optical modes by up to 7%, but in 39 whose first cell had forces of over 0.04 eV/Å it moved the entropy by up to 6%, and in 17 of those a low mode by 10 to 58%. ", "For a random 30 early molecules of over 35 atoms, a longer search of the gas's shapes, from another seed, gained at most 0.6 kJ/mol (0.3% of the static energy). "], "spin": {"net_unpaired_electrons": "0", "about": "No other spin of the crystal's own molecule was calculated."}, "sublimation": [{"change": "Ru(C10H18N2P)(C5Me5), crystal → Ru(C10H18N2P)(C5Me5), gas", "static_energy_kJ_per_mol": {"rev-vdW-DF2": 127.8, "r²SCAN-D4": 110.4, "r²SCAN+rVV10": 129.5, "PBE0-D4": 108.4, "range": "21.1 kJ/mol, 18% of their mean size"}, "enthalpy_at_298_K_kJ_per_mol_guessed_as_2RT_less": {"rev-vdW-DF2": 122.8, "r²SCAN-D4": 105.4, "r²SCAN+rVV10": 124.5, "PBE0-D4": 103.5, "range": "21.0 kJ/mol, 18% of their mean size"}}], "parts_of_the_first_static_energy_kJ_per_mol": {"parting_the_rigid_molecules_in_rev-vdW-DF2": 131.0, "their_relaxing_in_the_gas_in_rev-vdW-DF2": -3.3, "the_D4_term_of_r²SCAN-D4": 77.4, "the_D4_term_of_PBE0-D4": 120.2}, "in_rev-vdW-DF2": {"mean_bonds_Å": {"measured": {"Ru–N": 2.165, "Ru–P": 2.431, "Ru–C": 2.191}, "relaxed_crystal": {"Ru–N": 2.164, "Ru–P": 2.446, "Ru–C": 2.203}, "gas": {"Ru–N": 2.163, "Ru–P": 2.44, "Ru–C": 2.201}}, "crystal": {"density_g_per_cm3": 1.389, "short_contacts_between_molecules_Å": {"N···H": 2.41, "H···H": 2.05, "C···H": 2.75}, "space_group": "C2/c", "hall_symbol": "-C 2yc", "cell_Å_and_degrees": [18.926, 8.565, 25.809, 90.0, 97.812, 90.0], "fractional_sites": "Ru 0.7220 0.8144 0.3581; P 0.7109 0.9222 0.4444; N 0.6871 0.0544 0.3493; N 0.7605 0.0528 0.3620; C 0.5414 0.8777 0.4155; C 0.5382 0.9968 0.3256; C 0.5557 0.1666 0.4057; C 0.8820 0.8796 0.4750; C 0.9100 0.9993 0.3914; C 0.8674 0.1677 0.4602; C 0.5851 0.5712 0.3122; C 0.6655 0.7774 0.2322; C 0.7029 0.4559 0.4039; C 0.8298 0.7585 0.2691; C 0.8541 0.5529 0.3760; C 0.5719 0.0056 0.3832; C 0.8603 0.0057 0.4337; C 0.6526 0.9915 0.3884; C 0.7823 0.9892 0.4108; C 0.6622 0.6158 0.3187; C 0.6983 0.7007 0.2817; C 0.7157 0.5589 0.3594; C 0.7740 0.6934 0.2989; C 0.7846 0.6055 0.3471; H 0.5622 0.8892 0.4574; H 0.5557 0.7607 0.4027; H 0.9829 0.3863 0.4115; H 0.5525 0.8868 0.3077; H 0.5570 0.0932 0.3028; H 0.9796 0.5035 0.3226; H 0.9981 0.6802 0.4069; H 0.5734 0.2612 0.3816; H 0.5833 0.1797 0.4458; H 0.9373 0.8998 0.4936; H 0.8791 0.7624 0.4574; H 0.8473 0.8800 0.5060; H 0.8998 0.0964 0.3635; H 0.9029 0.8896 0.3691; H 0.9660 0.0064 0.4100; H 0.8506 0.2603 0.4316; H 0.9234 0.1890 0.4768; H 0.8340 0.1755 0.4920; H 0.5782 0.4538 0.2942; H 0.5516 0.6523 0.2865; H 0.5639 0.5659 0.3498; H 0.6764 0.7069 0.1982; H 0.6891 0.8937 0.2282; H 0.6075 0.7920 0.2308; H 0.7062 0.3318 0.3927; H 0.6498 0.4758 0.4154; H 0.7427 0.4765 0.4386; H 0.8827 0.7607 0.2930; H 0.8164 0.8787 0.2560; H 0.8334 0.6871 0.2339; H 0.8520 0.5438 0.4183; H 0.8975 0.6329 0.3700; H 0.8681 0.4363 0.3622"}, "gas": {"Ru(C10H18N2P)(C5Me5)": {"search": "The learned potential OrbMol-v2 relaxed 32 shaken starts, with any groups turned, and no other isomer tried. DFT relaxed the shape that it has in the crystal's start, and the potential's lowest. They ended within 0.3 kJ/mol. One ring was then turned halfway to its next atom and it was relaxed again, which gained under 0.3 kJ/mol, if anything.", "ligand_atoms_at_bonding_distance": "Ru has 7 C and 2 N and 1 P", "dipole_D": 3.21, "structure_Å": "Ru -0.074 0.041 -0.358; P -0.242 -0.635 1.981; N 1.160 1.350 0.843; N 1.876 0.203 0.563; C -2.178 1.899 2.491; C -0.680 3.494 1.248; C -0.004 2.639 3.505; C 1.155 -3.436 1.192; C 2.956 -2.334 -0.177; C 3.012 -2.184 2.324; C -2.930 1.589 -1.309; C -0.110 2.466 -2.596; C -2.908 -1.570 -0.957; C 1.528 -0.179 -3.235; C -0.277 -2.694 -2.339; C -0.723 2.279 2.185; C 2.089 -2.224 1.086; C 0.029 1.097 1.598; C 1.295 -0.929 1.104; C -1.768 0.694 -1.599; C -0.527 1.078 -2.229; C -1.777 -0.743 -1.481; C 0.217 -0.124 -2.518; C -0.562 -1.251 -2.067; H -2.231 1.059 3.202; H -2.709 1.604 1.574; H -2.706 2.756 2.939; H -1.172 3.266 0.293; H 0.356 3.789 1.032; H -1.204 4.344 1.715; H -0.499 3.500 3.983; H 1.047 2.903 3.313; H -0.025 1.792 4.208; H 1.743 -4.368 1.201; H 0.460 -3.473 0.340; H 0.559 -3.402 2.118; H 3.644 -1.481 -0.259; H 2.329 -2.350 -1.079; H 3.544 -3.266 -0.146; H 3.684 -1.313 2.278; H 3.627 -3.098 2.368; H 2.423 -2.117 3.252; H -3.596 1.636 -2.190; H -2.620 2.617 -1.078; H -3.531 1.219 -0.466; H -0.381 2.692 -3.643; H 0.977 2.596 -2.495; H -0.594 3.217 -1.956; H -3.621 -1.815 -1.765; H -3.463 -1.039 -0.170; H -2.549 -2.516 -0.527; H 2.075 -1.105 -3.010; H 2.174 0.664 -2.950; H 1.378 -0.134 -4.329; H -0.702 -3.347 -1.564; H 0.799 -2.903 -2.404; H -0.728 -2.991 -3.303"}}}, "run_times": ["r²SCAN single point on a molecule, to choose its spin, in VASP (57 atoms): 65 s on 16 vCPUs (AMD EPYC).", "rev-vdW-DF2 relaxation of a crystal and its cell in VASP (228 atoms): 2,658 s on 32 vCPUs (Intel Xeon).", "single points on a crystal, up to r²SCAN+rVV10, in VASP (228 atoms): 2,607 s on 32 vCPUs (AMD EPYC).", "single points on a crystal, up to PBE0, in VASP (228 atoms): 24,232 s on 32 vCPUs (Intel Xeon).", "rev-vdW-DF2 single point on a molecule in its crystal's shape, in VASP (57 atoms): 219 s on 16 vCPUs (AMD EPYC).", "a search of a molecule's shapes, with the learned potential OrbMol-v2 (57 atoms): 177 s on 8 vCPUs (Intel Xeon).", "rev-vdW-DF2 relaxation of a molecule in VASP, 3 runs (57 atoms): 1,175 to 3,798 s each on 16 vCPUs (AMD EPYC).", "single points on a molecule, up to r²SCAN+rVV10, in VASP (57 atoms): 605 s on 16 vCPUs (AMD EPYC).", "single points on a molecule, up to PBE0, in VASP (57 atoms): 273 s on 16 vCPUs (AMD EPYC)."]}